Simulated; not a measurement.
{"formula": "Ti3CoIr2GaAl2", "space_group": "Amm2", "property": "altermagnetism and spin splitting", "method": {"name": "r²SCAN", "program": "dft", "known_error": "Its classing of a given order agreed with a second analysis for all 137 antiferromagnets in our tests, so it is as sure as the calculated order and structure."}, "notes": ["The values leave out spin–orbit coupling.", "The remaining notes are on the crystal's structure and ground state.", "r²SCAN puts the magnetic metals Cr, Fe and Co too low in energy beside many of their compounds, so one that has been made can seem unstable, most of all where that element is among its competing phases.", "r²SCAN can give a metal moments that are too large, or that the real one lacks, and can choose the wrong order."], "caution": "The crystal's structure or ground state is in some doubt; see the notes after the results.", "values": {"is_altermagnet": false, "largest_spin_moment_within_a_sphere_μB": 0.73}, "structure": {"cell": {"a": 2.986, "b": 12.299, "c": 7.141}, "sites": [["Ti", "2a", 0, 0, 0], ["Ti", "4d", 0, 0.1895, 0.4206], ["Co", "2a", 0, 0, 0.6109], ["Ir", "4e", 0.5, 0.169, 0.1094], ["Ga", "2b", 0.5, 0, 0.3407], ["Al", "4e", 0.5, 0.1336, 0.7482]], "relaxed_in": "r²SCAN", "starting_structure": "a calculated one from the Open Quantum Materials Database"}, "ground_state": {"method": "r²SCAN", "program": "dft", "energy_above_hull_meV_per_atom": 58, "magnetic_order": "antiferromagnetic", "kind_of_order_is_decided_in_this_method": false}, "notes_on_the_results": {"notes": ["In the calculated order, spins are parallel out to 5.97 Å, and opposed in half of the Co–Co pairs at 7.11 Å and in all at 7.14 Å. The real crystal's pattern can be another.", "It isn't an altermagnet, since a translation takes one spin's atoms to the other's, which makes the two spins' bands the same at every k-point. None of the orders that were searched is one.", "The remaining notes are on the crystal's structure and ground state.", "The magnetic order is undecided, since the lowest states are too close to rank with confidence."]}}